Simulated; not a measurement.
{"formula": "BiCu3Co4O12", "space_group": "Im-3", "property": "Bader charges", "method": {"name": "r²SCAN+U (U = 3 eV on Cu and 2.3 eV on Co), with Bader's analysis of the density", "program": "our DFT code", "known_error": "In our tests on over 100 crystals, our DFT code's and VASP's mean charges of an element differed by 0.01 e in the median, and by about 0.3 e at most, in perchlorates, where our DFT code's match a calculation with all the electrons."}, "notes": ["A Bader charge is not an oxidation state: in a salt it's usually smaller, and in an alloy it also counts how the atoms share the space.", "Our own script averages the atoms' charges, and gives any maximum of the density on a bond between two like atoms of a non-metal or metalloid to those atoms.", "The values leave out spin–orbit coupling.", "The remaining notes are on the crystal's structure and ground state.", "r²SCAN+U puts Cu's and Ag's filled d levels too high, so such a compound's gap is typically 0.8 to 1.5 eV too narrow, and can close."], "caution": "The crystal's structure or ground state is in some doubt; see the notes after the results.", "values": {"mean_charges_e": {"Bi": 2.05, "Cu": 1.31, "Co": 1.58, "O": -1.02}, "mean_basin_volumes_Å3": {"Bi": 14.0, "Cu": 8.5, "Co": 7.0, "O": 9.7}}, "structure": {"cell": {"a": 7.158}, "sites": [["Bi", "2a", 0, 0, 0], ["Cu", "6b", 0, 0.5, 0.5], ["Co", "8c", 0.25, 0.25, 0.25], ["O", "24g", 0, 0.1757, 0.3095]], "relaxed_in": "r²SCAN+U (U = 3 eV on Cu and 2.3 eV on Co)", "starting_structure": "a calculated one from the Alexandria database"}, "ground_state": {"method": "r²SCAN+U", "program": "our DFT code", "energy_above_hull_meV_per_atom": 61, "magnetic_order": "none"}, "notes_on_the_results": {"notes": ["The remaining notes are on the crystal's structure and ground state.", "It has no moments but a trace, of 0.06 μB. Its two spins still fill differently shaped orbitals. That is a mixture of low and high spin, which this method can give near a spin crossover, and which may not be real."]}, "run_times": {"this_property": ["Our DFT code, r²SCAN+U single point with Bader charges (20 atoms, 6×6×6 k-mesh, spin-polarised): 75 s on 16 vCPUs (AMD EPYC)."]}}